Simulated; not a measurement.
{"formula": "C8H7CoN3OS2", "space_group": "P-1", "property": "magnetic ground state among collinear orders", "method": {"name": "r²SCAN+rVV10", "program": "dft", "known_error": "On insulators without a U in our tests, it told rightly whether a magnet has a net moment or is an antiferromagnet in 124 of 135, missed measured ordered moments by 0.4 μB on average, and gave an order to 9 of 22 that really have none. Its competing phases and elements may have used one too. Put on one zero, their energies agreed within 0.13 meV per atom in nine of ten, but about one magnetic run in fifty ended in another state."}, "notes": ["The moments are spins alone, and a site's is that within a sphere whose radius is about 0.4 of its atom's shortest bond.", "Without a U, the gap in r²SCAN+rVV10 of a compound with moments on an open d shell can be several times too narrow."], "caution": "Some of these results are doubtful; see the notes after them.", "values": {"magnetic_order": "antiferromagnetic", "kind_of_order_is_decided_in_this_method": true, "net_moment_μB_per_formula_unit": 0.0, "site_moments_μB": {"Co": [2.46, -2.46]}, "list_of_orders": [{"order": "the ground state's order (spins opposed in all of the Co–Co pairs at 3.38 Å, none at 5.60 Å, all at 5.78 Å and none at 8.98 Å)", "energy_meV_per_magnetic_atom": -7.0}, {"order": "spins opposed in all of the Co–Co pairs at 3.38 Å, none at 5.60 Å, all at 5.78 Å and all at 8.98 Å", "energy_meV_per_magnetic_atom": -7.0}, {"order": "spins opposed in all of the Co–Co pairs at 3.38 Å, all at 5.60 Å, all at 5.78 Å and all at 8.98 Å", "energy_meV_per_magnetic_atom": -5.4}, {"order": "spins opposed in all of the Co–Co pairs at 3.38 Å, all at 5.60 Å, all at 5.78 Å and none at 8.98 Å", "energy_meV_per_magnetic_atom": -5.4}, {"order": "parallel spins", "energy_meV_per_magnetic_atom": 0}]}, "structure": {"cell": {"a": 7.673, "b": 8.238, "c": 10.302, "alpha": 61.61, "beta": 64.96, "gamma": 75.07}, "sites": [["Co", "2i", 0.1196, 0.1543, -0.0094], ["C", "2i", 0.0838, 0.7541, 0.3604], ["C", "2i", 0.1672, 0.5761, 0.8356], ["C", "2i", 0.1754, 0.6203, 0.4597], ["C", "2i", 0.2369, 0.6233, 0.1765], ["C", "2i", 0.2997, 0.4812, 0.4194], ["C", "2i", 0.3305, 0.4881, 0.2734], ["C", "2i", 0.3907, 0.3275, 0.5292], ["C", "2i", 0.4783, 0.0424, 0.1359], ["O", "2i", 0.0189, 0.8825, 0.1305], ["N", "2i", 0.1136, 0.7515, 0.2225], ["N", "2i", 0.1514, 0.4245, 0.8619], ["N", "2i", 0.3707, 0.0389, 0.8914], ["H", "2i", 0.0153, 0.1355, 0.6155], ["H", "2i", 0.1451, 0.6232, 0.5712], ["H", "2i", 0.253, 0.6361, 0.0626], ["H", "2i", 0.3826, 0.3581, 0.6235], ["H", "2i", 0.3171, 0.2007, 0.5855], ["H", "2i", 0.4264, 0.3852, 0.2346], ["H", "2i", 0.4595, 0.7051, 0.5338], ["S", "2i", 0.1914, 0.7855, 0.8008], ["S", "2i", 0.2683, 0.1562, 0.1726]], "relaxed_in": "r²SCAN+rVV10", "starting_structure": "a measured one from the Crystallography Open Database"}, "ground_state": {"method": "r²SCAN+rVV10", "program": "dft", "energy_above_hull_meV_per_atom": 324}, "notes_on_the_results": {"notes": ["By their coarse meshes of k-points, the list's energies can be several meV off.", "The crystal's relaxation moved far from the starting structure.", "Its volume ends 7% smaller and its cell's c ends 7% longer than in the measured structure from which it began. The calculation leaves out thermal and zero-point expansion.", "Spins are opposed in all of the Co–Co pairs at 3.39 Å. The spins form (011) layers 2.1 to 5.1 Å apart, two up and two down.", "This is the lowest state found from 22 collinear starts. The list's distances and energies, per Co, are from rougher runs with fewer k-points, on the structure relaxed from parallel spins. With the two compared states relaxed and with the full k-points, this state lies 7.6 meV per Co below parallel spins. The list leaves out further states, from −5.0 up."]}}